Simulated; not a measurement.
{"formula": "OsSi", "space_group": "P2_13", "property": "the band gap in LAK, TASK, mTASK or HLE17, semilocal stand-ins for a hybrid", "method": {"name": "a meta-GGA made for gaps, starting from the crystal as relaxed in r²SCAN", "program": "VASP 6.6.1", "settings": {"functional": "mTASK"}, "run_in": "mTASK", "in_general": "Each meta-GGA is self-consistent on the ground state's structure and magnetic order, without spin–orbit coupling. In our tests against measured gaps, mean errors for s–p semiconductors and wide-gap insulators were: TASK +0.1 and −0.5 eV, mTASK +0.4 and +0.5, LAK −0.2 and −2.4, HLE17 −0.3 and −1.7, and r²SCAN −0.6 and −2.5. All were low for oxides with empty d shells, and TASK averaged −0.7 in oxides and fluorides. VASP gives the levels, and our own scripts find the band edges. Any check in GPAW calls Libxc through a wrapper of our own for LAK and HLE17, and makes some of its PAW files afresh."}, "structure": {"cell": {"a": 4.758}, "sites": [["Os", "4a", 0.1264, 0.1264, 0.1264], ["Si", "4a", 0.4145, 0.4145, 0.4145]], "relaxed_in": "r²SCAN", "starting_structure": "a measured one from the Crystallography Open Database"}, "values": {"band_gap_in_mTASK_in_eV": 0.69, "excess_of_the_least_direct_gap_over_the_band_gap_in_mTASK_in_eV": 0.06}, "notes_on_the_results": {"notes": ["Band gap in mTASK, by VASP, on the structure that r²SCAN gave: 0.69 eV, indirect, from a point near k = (0.29, 0, 0) to a point near k = (0.4, 0.04, 0). At their nearest, the two edges' k-points lie 0.15 Å⁻¹ apart. The least direct gap is 0.75 eV, at a point near k = (0.35, 0, 0). Here k is in the reciprocal axes of the conventional cell.", "Band gap in r²SCAN itself, by our DFT code in the ground state: 0.61 eV, indirect, from a point near k = (0.29, 0, 0) to a point near k = (0.4, 0.04, 0)."]}, "run_times": {"this_calculation": ["VASP, mTASK ground state and band-edge search (8 atoms, 250 k-points): 95 s on 16 vCPUs (Intel Xeon)."]}}